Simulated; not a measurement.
{"formula": "BaNd2CoO5", "space_group": "Immm", "property": "surface energy and band edges", "of": {"face": "(0 1 1)", "termination": "half a plane of Ba, with O at 0.60 Å beneath it as cut"}, "method": {"name": "r²SCAN+U (U = 2.3 eV on Co) on a slab, with HSE06 for the band edges that are marked so", "program": "our DFT code", "known_error": "Magnets with a gap are untested, and on ten faces of other crystals ionisation energies were on average 0.8 eV too low in r²SCAN and 0.4 eV off in HSE06, and up to 1.7 and 1.1 too low. No slab in those tests had a U."}, "notes": ["The slab was started in the crystal's magnetic order, and no other was tried at the face.", "The band edges are the crystal's own, and leave out the face's states in the gap.", "The moments are sizes, for each element's outermost atoms, however deep those lie. Each is within a sphere whose radius is about 0.4 of its atom's shortest bond, so a change in that bond at the face changes the value by that alone.", "The cut leaves half of one plane on each side, and a face that ends in a whole plane can have very different values.", "The cut breaks 19.7 Ba–O (2.98 to 3.00 Å) and 7.9 Nd–O (2.36 Å) bonds per nm², for the two new faces together.", "In the slab's middle, the orbitals that have a U started from the crystal's own filling. Near its faces they went on from a thinner slab's, which had started from that too. The free atoms were slightly shaken. The outer ions' other fillings weren't searched, and one may lie lower.", "The band edges leave out the 4f levels of Nd, which may really lie in the gap and set the ionisation energy or the affinity.", "The slab is bare and stoichiometric. A learned potential (PET-OMat) chose its cut and starting positions, from which r²SCAN+U relaxed it, with its middle held. A reconstruction may have been missed.", "The remaining notes are on the crystal's structure and ground state.", "Nd is calculated as trivalent, with its 4f electrons held in the core, so their moment and levels are left out. Its PAW file is pslibrary's, regenerated with an added f projector that was set by agreement with VASP.", "In our tests on oxides, the gap in r²SCAN with a U missed measured ones by 0.5 eV on average, and was about as often too wide as too narrow.", "r²SCAN+U can choose the wrong magnetic order, or give one to a crystal that really has none."], "caution": "Some of these results are doubtful; see the notes after them.", "values": {"surface_energy_J_per_m2": 1.05, "ionisation_energy_eV": 2.89, "electron_affinity_eV": 0.66, "ionisation_energy_hse06_eV": 3.35, "electron_affinity_hse06_eV": 0.32, "gap_at_face_eV": 2.1, "empty_surface_states_below_conduction_bottom_eV": 0.13, "tensile_surface_stress_averaged_over_directions_N_per_m": 0.8, "outer_atoms_move_out_from_slab_middle_A": {"Ba": -0.31}, "moment_within_spheres_of_topmost_atoms_μB": {"Co": 2.46}, "their_moment_within_spheres_in_the_crystal_μB": {"Co": 2.47}}, "structure": {"cell": {"a": 3.818, "b": 5.963, "c": 11.87}, "sites": [["Ba", "2a", 0, 0, 0], ["Nd", "4j", 0.5, 0, 0.2971], ["Co", "2c", 0.5, 0.5, 0], ["O", "2d", 0.5, 0, 0.5], ["O", "8l", 0, 0.2428, 0.3543]], "relaxed_in": "r²SCAN+U (U = 2.3 eV on Co)", "starting_structure": "a measured one from the Crystallography Open Database", "slab": {"atoms": 54, "thickness_A": 16.0, "surface_cell": {"a": 6.91, "b": 7.64, "gamma": 106.0}}}, "ground_state": {"method": "r²SCAN+U", "program": "our DFT code", "energy_above_hull_meV_per_atom": 0, "magnetic_order_without_4f_moments": "antiferromagnetic"}, "notes_on_the_results": {"notes": ["The lowest of the face's empty states lies only 0.77 eV under the vacuum level, and so may reach well outside the face.", "In HSE06 the crystal and the slab may have their open shells in different states, so its band edges are less sure.", "The surface stress isn't converged with thickness: a thinner slab gives 0.6 N/m."]}, "run_times": {"this_property": ["The learned potential PET-OMat, first guess at the structure, which DFT may not use (18 atoms): 9 s on 4 vCPUs (AMD EPYC).", "The learned potential PET-OMat, screening and relaxations of candidate slabs, 6 runs: from 9 s (at most 96 atoms) to 7.0 min (at most 96 atoms, 12 faces) on 16 vCPUs, summing to 14 min.", "Our DFT code, r²SCAN+U single point, 11 runs (spin-polarised): from 32 s (18 atoms, 52 k-points) to 9.7 min (162 atoms, 4 k-points, cell with vacuum) on 16 vCPUs (Intel Xeon), summing to 32 min.", "Our DFT code, r²SCAN+U single point, 2 runs (18 atoms, spin-polarised): 62 s (45 k-points) and 69 s (48 k-points) on 4 vCPUs (Intel Xeon).", "Our DFT code, r²SCAN+U relaxation in a fixed cell, 9 runs (spin-polarised): from 32 s (18 atoms, 45 k-points, 5 steps) to 42 min (108 atoms, 3 k-points, cell with vacuum, 16 steps) on 16 vCPUs (Intel Xeon), summing to 1.8 h.", "Our DFT code, r²SCAN+U single point with band energies, 3 runs (spin-polarised, cell with vacuum): from 2.9 min (54 atoms, 9 k-points, bands at 20 k-points) to 19 min (162 atoms, 4 k-points, bands at 14 k-points) on 16 vCPUs (Intel Xeon), summing to 28 min.", "Our DFT code, r²SCAN+U single point with band energies (18 atoms, 30 k-points, bands at 1 k-point, spin-polarised): 42 s on 4 vCPUs (Intel Xeon).", "Our DFT code, HSE06 single point with band energies (18 atoms, 30 k-points, bands at 2 k-points, spin-polarised): 5.3 min on 16 vCPUs (Intel Xeon).", "Our DFT code, HSE06 single point (72 atoms, 4 k-points, spin-polarised, cell with vacuum): 4.8 h on 32 vCPUs (Intel Xeon).", "Our DFT code, HSE06 single point (36 atoms, 4 k-points, spin-polarised, cell with vacuum): 85 min on 16 vCPUs (Intel Xeon).", "Our DFT code, HSE06 single point, with its SCF unconverged (108 atoms, 3 k-points, spin-polarised, cell with vacuum): 64 min on 32 vCPUs (Intel Xeon).", "Our DFT code, HSE06 single point, out of memory (108 atoms, 3 k-points, spin-polarised, cell with vacuum): 27 s on 16 vCPUs (Intel Xeon).", "Together these used 260 vCPU-hours.", "These runs were for 3 cuts of its faces together."]}}